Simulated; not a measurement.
{"formula": "Cd4TeSe2S", "space_group": "I-42m", "property": "Seebeck coefficient against doping and temperature", "of": {"carriers": "holes"}, "method": {"name": "Boltzmann equation at a constant relaxation time, on HSE06's bands with spin–orbit coupling, as our own script fitted them to its levels and r²SCAN's", "program": "The DFT code and BoltzTraP2 26.3.1"}, "notes": ["BoltzTraP2 interpolated the bands from 94 k-points that symmetry leaves distinct, and misses further points near the edges by about 1 meV.", "Each mass is that of one parabolic band with as many holes and the same conductivity or Seebeck coefficient.", "The values without an axis are for grains of all orientations side by side.", "While one sign of carrier conducts, the coefficient depends on how the relaxation time changes with energy, and not on its length. The second set of values has scattering in proportion to the density of states, which in doped crystals missed measurements by more, nearly always falling short, and sometimes had the wrong sign.", "The highest power factor is sought among the dopings of 10¹⁷ to 10²¹ per cm³ that give the coefficient the carriers' own sign, and leave the Fermi level within 0.5 eV of the gap.", "Doping only moves the Fermi level in the static crystal's bands, which is crude at 10²¹ per cm³. Phonon drag and polarons are left out, and whether the crystal can be so doped or so heated isn't calculated.", "The remaining notes are on the crystal's structure and ground state.", "Without spin–orbit coupling, a narrow gap in r²SCAN+rVV10 of a compound of Sb, Te, Hg or Tl can be too wide as well as too narrow.", "With spin–orbit coupling a gap in r²SCAN+rVV10 is usually too narrow, so it needn't be nearer the real one than the gap without."], "caution": "Some of these results are doubtful; see the notes after them.", "values": {"net_doping_per_cm3": [1e+18, 1e+19, 1e+20, 1e+21], "seebeck_coefficient_microvolt_per_K": {"300 K": [466, 280, 135, 43], "600 K": [599, 403, 221, 86], "900 K": [669, 472, 280, 121]}, "seebeck_coefficient_with_scattering_by_density_of_states_microvolt_per_K": {"300 K": [344, 166, 68, 13], "600 K": [489, 296, 134, 32], "900 K": [566, 372, 189, 53]}, "seebeck_coefficient_by_axis_microvolt_per_K": {"a": {"300 K": [488, 299, 139, 42], "600 K": [606, 410, 223, 83], "900 K": [669, 472, 279, 116]}, "c": {"300 K": [437, 253, 127, 46], "600 K": [587, 392, 217, 91], "900 K": [668, 471, 282, 130]}}, "conductivity_over_relaxation_time_1e18_per_ohm_m_s": {"300 K": [0.04, 0.38, 3.4, 27], "600 K": [0.033, 0.33, 3.1, 26], "900 K": [0.03, 0.29, 2.9, 24]}, "conductivity_over_relaxation_time_by_axis_1e18_per_ohm_m_s": {"a": {"300 K": [0.034, 0.33, 3.3, 26], "600 K": [0.031, 0.31, 3.0, 25], "900 K": [0.028, 0.28, 2.8, 23]}, "c": {"300 K": [0.053, 0.49, 3.6, 29], "600 K": [0.037, 0.37, 3.4, 28], "900 K": [0.032, 0.32, 3.1, 27]}}, "undoped_seebeck_coefficient_microvolt_per_K": {"900 K": -601}, "undoped_seebeck_coefficient_with_scattering_by_density_of_states_microvolt_per_K": {"900 K": -804}, "undoped_seebeck_coefficient_by_axis_microvolt_per_K": {"a": {"900 K": -609}, "c": {"900 K": -584}}, "undoped_conductivity_over_relaxation_time_1e18_per_ohm_m_s": {"900 K": 0.00062}, "undoped_conductivity_over_relaxation_time_by_axis_1e18_per_ohm_m_s": {"a": {"900 K": 0.00061}, "c": {"900 K": 0.00063}}, "undoped_carriers_of_each_sign_per_cm3": {"900 K": 2800000000000000.0}, "fermi_level_below_the_valence_band_top_eV": {"300 K": [-0.07, 0.0, 0.09, 0.29], "600 K": [-0.21, -0.09, 0.05, 0.27], "900 K": [-0.38, -0.2, -0.01, 0.25]}, "conductivity_mass_in_electron_masses": {"300 K": [0.7, 0.73, 0.84, 1.0], "600 K": [0.85, 0.86, 0.9, 1.1], "900 K": [0.95, 0.96, 0.98, 1.2]}, "seebeck_mass_in_electron_masses": {"300 K": [0.81, 0.87, 1.1, 1.5], "600 K": [1.1, 1.1, 1.2, 1.5], "900 K": [1.3, 1.3, 1.3, 1.5]}, "highest_power_factor_over_relaxation_time_1e10_W_per_m_K2_s": {"300 K": 6.5, "600 K": 20, "900 K": 36}, "doping_at_that_power_factor_per_cm3": {"300 K": 2e+20, "600 K": 5e+20, "900 K": 8e+20}, "seebeck_coefficient_at_that_power_factor_microvolt_per_K": {"300 K": 100, "600 K": 118, "900 K": 132}, "gap_of_these_bands_eV": 1.43}, "structure": {"cell": {"a": 6.148, "c": 12.239}, "sites": [["Cd", "8i", 0.2318, 0.2318, 0.6266], ["Te", "2a", 0, 0, 0], ["Se", "4d", 0, 0.5, 0.25], ["S", "2b", 0, 0, 0.5]], "relaxed_in": "r²SCAN+rVV10", "starting_structure": "a calculated one from the Alexandria database"}, "ground_state": {"method": "r²SCAN+rVV10", "program": "dft", "energy_above_hull_meV_per_atom": 11, "magnetic_order": "none"}, "notes_on_the_results": {"notes": ["The bands are r²SCAN's, corrected by a fit to HSE06's own levels at 35 k-points. Near the edges the fit misses a point that is left out of it by about 1 meV, on average.", "The bands have a gap of 1.43 eV, against a gap of 1.01 eV in r²SCAN with spin–orbit coupling.", "Within 0.3 eV of their top, the valence bands have maxima at Γ (one valley) and at Γ (one valley, 0.07 eV lower).", "The undoped values hang on the gap, and the coefficient above all on the assumption that electrons and holes have the same relaxation time. At 900 K they hold only for a perfect crystal, since a real one's defects can outnumber so few carriers. At 900 K the coefficient can be tens of μV/K off, since the sums count no state over 18 kT from the Fermi level. At 300 and 600 K the gap is too wide for the sums to give them."], "on_the_method": {"known_error": "In our only tests with gaps over 1 eV in r²SCAN, on three oxides and TiCoSb, whose gaps reach 2.2 eV, it fell short of all 14 measured coefficients, typically by a third."}}, "run_times": {"this_property": ["r²SCAN single point, 2 runs (8 atoms): 5 s (36 k-points) and 15 s (200 k-points) on 4 vCPUs (AMD EPYC).", "r²SCAN single point with band energies, 2 runs (8 atoms, 36 k-points): 4 s (bands at 3 k-points) and 19 s (bands at 49 k-points) on 4 vCPUs.", "r²SCAN+SOC single point with band energies, 4 runs (8 atoms, 36 k-points): from 15 s (bands at 19 k-points) to 29 s (bands at 56 k-points) on 16 vCPUs (AMD EPYC), summing to 83 s.", "r²SCAN+SOC single point with band energies (8 atoms, 36 k-points, bands at 5 k-points): 24 s on 4 vCPUs (AMD EPYC).", "Gaussian-process model of a hybrid's correction to the bands, 3 runs: 1 to 2 s each on 4 vCPUs, summing to 4 s.", "HSE06+SOC single point with band energies, 2 runs (8 atoms, 16 k-points, light settings): 4.0 min (bands at 18 k-points) and 4.1 min (bands at 12 k-points) on 16 vCPUs (AMD EPYC).", "BoltzTraP2, band interpolation and Boltzmann transport (8 atoms, 10 bands, 94 irreducible k-points): 8 s on 4 vCPUs (AMD EPYC).", "BoltzTraP2, band interpolation and search for valleys (8 atoms, 10 bands, 94 irreducible k-points): 8 s on 4 vCPUs (AMD EPYC).", "Together these used 2.6 vCPU-hours."]}}